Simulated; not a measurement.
{"formula": "Cu3Ta14S24", "space_group": "P1", "property": "orbital make-up of the electronic states", "method": {"name": "r²SCAN, with Löwdin's projections of the states", "program": "our DFT code", "known_error": "In our tests on 61 crystals, our DFT code and VASP agreed within 0.05 eV on a centre and 1 point on a share nine times in ten, but another choice of orbitals often changes a share by 10 to 60% of itself, and typically moves a centre by 0.1 eV, or by 0.3 for an early metal's d and 0.7 for a metal's p."}, "notes": ["Our DFT code projects the states on free atoms' orbitals, made orthogonal by Löwdin's method, and our own script averages over energy, so counts and shares are approximate.", "A shell's centre is the mean energy of the middle 80% of its filled states, over all its element's atoms, and its marks are the means around their 10% and 90% points. Its count includes its share of the bonds, so a formally empty shell has one too.", "Energies are from the Fermi level, and states are counted down to −12 eV, or −17 for Ta 5d and S 3p. A shell may have gaps between its marks, so its centre is a mean and needn't be a level. Weight in a distant band can pull a mark far out, and the centre too.", "Densities of states are of both spins, and are converged to about 5%, except beside narrow peaks and in dips. Those at the Fermi level are averaged over about 0.1 eV, so beside a steep edge they take in its tail.", "The rest of the states lies in shells that aren't named, such as most elements' outer s, or in no orbital, as between the atoms. Most metals' empty p shells aren't projected on, so their neighbours' counts and shares take in part of that weight.", "These states are calculated without spin–orbit coupling, which would split Ta 5d."], "structure": {"cell": {"a": 6.664, "b": 8.798, "c": 12.966, "alpha": 92.33, "beta": 97.87, "gamma": 101.36}, "sites": [["Cu", "1a", 0, 0, 0], ["Cu", "1a", 0.1706, 0.6604, 0.0008], ["Cu", "1a", 0.5863, 0.4341, 0.9281], ["Ta", "1a", 0.0243, 0.4079, 0.7141], ["Ta", "1a", 0.0681, 0.0154, 0.2172], ["Ta", "1a", 0.1995, 0.0776, 0.7102], ["Ta", "1a", 0.228, 0.6876, 0.222], ["Ta", "1a", 0.3618, 0.7428, 0.7065], ["Ta", "1a", 0.3899, 0.3508, 0.2188], ["Ta", "1a", 0.5196, 0.4147, 0.7117], ["Ta", "1a", 0.561, 0.0198, 0.215], ["Ta", "1a", 0.6485, 0.0672, 0.4651], ["Ta", "1a", 0.6901, 0.0778, 0.7137], ["Ta", "1a", 0.7328, 0.6905, 0.2209], ["Ta", "1a", 0.8509, 0.7371, 0.7079], ["Ta", "1a", 0.8939, 0.3512, 0.2156], ["Ta", "1a", 0.9389, 0.3618, 0.4646], ["S", "1a", 0.0412, 0.6129, 0.5861], ["S", "1a", 0.0452, 0.8112, 0.3416], ["S", "1a", 0.1168, 0.6466, 0.8295], ["S", "1a", 0.1364, 0.4468, 0.0964], ["S", "1a", 0.203, 0.4739, 0.3437], ["S", "1a", 0.2089, 0.2855, 0.5882], ["S", "1a", 0.2757, 0.3073, 0.8353], ["S", "1a", 0.3116, 0.1212, 0.0936], ["S", "1a", 0.3777, 0.1435, 0.3411], ["S", "1a", 0.3837, 0.9554, 0.584], ["S", "1a", 0.4488, 0.9757, 0.8316], ["S", "1a", 0.4767, 0.7851, 0.0973], ["S", "1a", 0.5416, 0.6171, 0.5861], ["S", "1a", 0.5455, 0.8156, 0.3437], ["S", "1a", 0.6159, 0.6526, 0.8339], ["S", "1a", 0.6362, 0.4538, 0.0992], ["S", "1a", 0.7012, 0.2916, 0.5899], ["S", "1a", 0.7057, 0.4748, 0.3403], ["S", "1a", 0.7844, 0.3102, 0.8356], ["S", "1a", 0.8012, 0.1192, 0.094], ["S", "1a", 0.8811, 0.955, 0.5894], ["S", "1a", 0.8853, 0.1374, 0.3391], ["S", "1a", 0.9502, 0.9751, 0.8292], ["S", "1a", 0.9656, 0.7792, 0.0941]], "relaxed_in": "r²SCAN", "starting_structure": "a calculated one from the Materials Project"}, "values": {"filled_shells": {"Cu 3d": {"electrons_per_atom": 9.7, "centre_eV": -2.59, "lower_mark_eV": -4.6, "upper_mark_eV": -1.5}, "Ta 5d": {"electrons_per_atom": 4.0, "centre_eV": null, "lower_mark_eV": null, "upper_mark_eV": -0.5}, "S 3p": {"electrons_per_atom": 4.5, "centre_eV": -4.36, "lower_mark_eV": -6.6, "upper_mark_eV": -2.0}}, "states_at_the_fermi_level_per_eV_per_atom": 0.24, "mean_states_per_eV_per_atom_in_ranges_from_the_fermi_level": {"−1.5 to 0 eV": 0.43, "−0.3 to 0 eV": 0.34, "0 to 0.3 eV": 0.18, "0 to 1.5 eV": 0.14}, "shares_at_the_fermi_level_percent": {"Ta 5d": 70, "S 3p": 19, "Cu 3d": 4, "the rest": 7}, "states_at_the_fermi_level_per_eV_per_atom_of_its_element": {"Cu 3d": 0.12, "Ta 5d": 0.49, "S 3p": 0.078}}, "ground_state": {"method": "r²SCAN", "program": "our DFT code", "energy_above_hull_meV_per_atom": 0, "magnetic_order": "none"}, "notes_on_the_results": {"notes": ["Part of Ta 5d lies far down, among the s bands, which pull its lower mark down to −9.8 eV, and can pull its centre too, which comes out at −3.37 eV, so neither is given as a value.", "Within 1.5 eV of the Fermi level the density of states, per eV and atom and averaged over about 0.1 eV, is highest (0.72) at −0.75 eV. It stays above half of that from −1.08 to −0.18 eV. Within 1.5 eV of the Fermi level it is lowest (0.017) at +0.85 eV."]}, "run_times": {"this_property": ["Our DFT code, r²SCAN single point with density of states (41 atoms, 72 k-points, 400-point k-mesh for the density of states): 30 min on 16 vCPUs (Intel Xeon)."]}}